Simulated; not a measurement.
{"formula": "C14H18ClN3O4", "space_group": "P-1", "property": "relaxed structure and formation energy", "method": {"name": "r²SCAN+rVV10", "program": "dft", "known_error": "On molecular and organic crystals with hydrogen in our tests, none with a Hubbard U, it put 14 formation energies 0.1 eV per atom below their measured enthalpies, and made volumes 5% too small, on average. Its competing phases and elements may have used any of our builds. Put on one zero, their energies agreed within 0.13 meV per atom in nine of ten, but about one magnetic run in fifty ended in another state."}, "notes": ["The hull is built from a list of measured and predicted phases of these elements, in the same method. Most of those were relaxed by a learned potential and then loosely by DFT, which in a few left the potential's cell as it was.", "The formation energy leaves out zero-point energy, which matters with so much hydrogen, and in our tests those of compounds rich in N–H bonds lay 0.06 to 0.19 eV per atom below their measured enthalpies.", "The cohesive energy is relative to free atoms, and not to free molecules.", "An organic compound can lie far above the hull and still keep, since its bonds change only over high barriers.", "The groups are judged by their atoms' distances, and leave out bonds to metals.", "A label such as C1 counts that element's sites, in the structure's order.", "The formation energy is relative to graphite, H₂ molecules, O₂ molecules, N₂ molecules and Cl₂ molecules.", "Our list of phases has no other structure of this formula, so none was compared.", "In a crystal of molecules, the gap in r²SCAN+rVV10 was typically 35 to 45% narrower than by G₀W₀ in our tests."], "structure": {"cell": {"a": 7.398, "b": 7.997, "c": 12.381, "alpha": 98.04, "beta": 93.79, "gamma": 92}, "sites": [["C", "2i", 0.0039, 0.2911, 0.1768], ["C", "2i", 0.0237, 0.0246, 0.2459], ["C", "2i", 0.0499, 0.1236, 0.1634], ["C", "2i", 0.0477, 0.9041, 0.6591], ["C", "2i", 0.0729, 0.6375, 0.7283], ["C", "2i", 0.0987, 0.7356, 0.6436], ["C", "2i", 0.1764, 0.6768, 0.5387], ["C", "2i", 0.3215, 0.1852, 0.5099], ["C", "2i", 0.35, 0.2954, 0.4244], ["C", "2i", 0.429, 0.8574, 0.8791], ["C", "2i", 0.428, 0.2344, 0.3214], ["C", "2i", 0.4531, 0.9773, 0.8097], ["C", "2i", 0.4751, 0.0691, 0.2905], ["C", "2i", 0.4798, 0.6944, 0.8462], ["H", "2i", 0.0273, 0.369, 0.1138], ["H", "2i", 0.0604, 0.8939, 0.2365], ["H", "2i", 0.0659, 0.9775, 0.5933], ["H", "2i", 0.0696, 0.7066, 0.075], ["H", "2i", 0.1089, 0.0711, 0.0888], ["H", "2i", 0.1409, 0.4338, 0.7896], ["H", "2i", 0.1826, 0.1953, 0.5349], ["H", "2i", 0.2217, 0.5989, 0.0306], ["H", "2i", 0.2174, 0.4461, 0.5895], ["H", "2i", 0.2882, 0.6896, 0.3314], ["H", "2i", 0.3005, 0.6915, 0.2037], ["H", "2i", 0.3402, 0.0522, 0.4829], ["H", "2i", 0.3703, 0.886, 0.9569], ["H", "2i", 0.4159, 0.1067, 0.833], ["H", "2i", 0.4129, 0.2283, 0.5826], ["H", "2i", 0.4141, 0.4739, 0.2698], ["H", "2i", 0.4529, 0.9747, 0.3431], ["H", "2i", 0.4659, 0.5927, 0.8947], ["O", "2i", 0.1211, 0.4748, 0.7171], ["O", "2i", 0.1907, 0.7669, 0.4663], ["O", "2i", 0.2019, 0.7061, 0.0761], ["O", "2i", 0.3687, 0.6724, 0.2718], ["N", "2i", 0.2334, 0.5141, 0.5265], ["N", "2i", 0.3076, 0.4519, 0.4345], ["N", "2i", 0.4529, 0.3471, 0.2508], ["Cl", "2i", 0.2232, 0.3511, 0.9287]], "relaxed_in": "r²SCAN+rVV10", "before_relaxation": {"source": "a measured one from the Crystallography Open Database", "space_group": "P-1", "cell": {"a": 7.638, "b": 8.084, "c": 12.596, "alpha": 99.04, "beta": 93.04, "gamma": 92.22}, "sites": [["C", "2i", 0.0016, 0.2973, 0.1785], ["C", "2i", 0.0236, 0.036, 0.2449], ["C", "2i", 0.0492, 0.1332, 0.1648], ["C", "2i", 0.0487, 0.8939, 0.6611], ["C", "2i", 0.0756, 0.6319, 0.7276], ["C", "2i", 0.1003, 0.7276, 0.6453], ["C", "2i", 0.1783, 0.6686, 0.5404], ["C", "2i", 0.3293, 0.1783, 0.5017], ["C", "2i", 0.3517, 0.2934, 0.4208], ["C", "2i", 0.4294, 0.8446, 0.8822], ["C", "2i", 0.4295, 0.2363, 0.317], ["C", "2i", 0.4468, 0.9655, 0.8162], ["C", "2i", 0.4822, 0.0752, 0.2832], ["C", "2i", 0.4843, 0.6861, 0.8469], ["H", "2i", 0.018, 0.364, 0.123], ["H", "2i", 0.054, 0.923, 0.235], ["H", "2i", 0.064, 0.956, 0.6042], ["H", "2i", 0.082, 0.701, 0.078], ["H", "2i", 0.101, 0.092, 0.099], ["H", "2i", 0.144, 0.44, 0.781], ["H", "2i", 0.214, 0.187, 0.529], ["H", "2i", 0.215, 0.611, 0.041], ["H", "2i", 0.222, 0.452, 0.5784], ["H", "2i", 0.304, 0.687, 0.325], ["H", "2i", 0.307, 0.689, 0.219], ["H", "2i", 0.327, 0.065, 0.472], ["H", "2i", 0.381, 0.868, 0.95], ["H", "2i", 0.404, 0.078, 0.8418], ["H", "2i", 0.411, 0.208, 0.561], ["H", "2i", 0.415, 0.458, 0.2688], ["H", "2i", 0.469, 0.992, 0.3298], ["H", "2i", 0.477, 0.598, 0.8844], ["O", "2i", 0.1263, 0.4702, 0.7154], ["O", "2i", 0.1924, 0.7588, 0.4711], ["O", "2i", 0.196, 0.7004, 0.0802], ["O", "2i", 0.3634, 0.675, 0.2753], ["N", "2i", 0.2338, 0.5083, 0.5267], ["N", "2i", 0.3078, 0.4472, 0.4331], ["N", "2i", 0.4495, 0.3505, 0.2497], ["Cl", "2i", 0.223, 0.3499, 0.9251]]}}, "values": {"formation_energy_eV_per_atom": -0.314, "energy_above_hull_meV_per_atom": 188, "cohesive_energy_eV_per_atom": 4.74, "band_gap_eV": 2.38, "gap_is_direct": true, "least_direct_gap_eV": 2.38, "density_g_per_cm3": 1.51, "volume_Å3_per_atom": 9.04, "magnetic_order": "none", "covalent_groups_of_non_metals_per_formula_unit": {"C14H14N3O2": 1, "H2O": 2}, "dimensions_of_bonding": 0, "is_polar": false, "nearest_neighbours_Å": {"H–O": 0.98, "H–N": 1.02, "C–H": 1.08, "C–O": 1.23, "C–N": 1.29, "C–C": 1.38, "H–Cl": 1.99}, "neighbours": {"C1, C2, C3, C4, C10, C12 and C13": "1 H at 1.08 to 1.09 Å and 2 C at 1.38 to 1.40 Å (C–C–C 118 to 122°)", "C5": "1 O at 1.35 Å and 2 C at 1.40 and 1.41 Å", "C6": "3 C (1 at 1.40, 1 at 1.41 and 1 at 1.48 Å)", "C7": "1 O at 1.23 Å, 1 N at 1.37 Å and 1 C at 1.48 Å", "C8": "3 H (2 at 1.09 and 1 at 1.10 Å) and 1 C at 1.49 Å", "C9 and C11": "1 N at 1.29 to 1.36 Å and 2 C at 1.39 to 1.49 Å", "C14": "1 H at 1.08 Å, 1 N at 1.33 Å and 1 C at 1.38 Å (N–C–C 121°)", "H1, H2, H3, H5, H7, H12, H13, H14, H15, H17 and H18": "1 C at 1.08 to 1.10 Å", "H4 and H8": "1 O at 0.98 Å, facing 1 Cl at 2.19 to 2.20 Å (O–H···Cl 168 to 172°)", "H6": "1 O at 1.00 Å, facing 1 Cl at 1.99 Å (O–H···Cl 171°)", "H9": "1 N at 1.02 Å, facing 1 O at 1.77 Å (N–H···O 137°)", "H10": "1 O at 0.98 Å, facing 1 O at 1.90 Å (O–H···O 163°)", "H11": "1 O at 0.99 Å, facing 1 O at 1.72 Å (O–H···O 172°)", "H16": "1 N at 1.06 Å, facing 1 O at 1.63 Å (N–H···O 167°)", "O1": "1 H at 1.00 Å and 1 C at 1.35 Å", "O2": "1 C at 1.23 Å", "O3 and O4": "2 H at 0.98 to 0.99 Å (102 to 108° apart)", "N1": "1 H at 1.02 Å, 1 N at 1.34 Å and 1 C at 1.37 Å (N–N–C 119°)", "N2": "1 C at 1.29 Å and 1 N at 1.34 Å (C–N–N 117°)", "N3": "1 H at 1.06 Å and 2 C at 1.33 and 1.36 Å (C–N–C 123°)", "Cl": "1 H at 1.99 Å"}, "lowest_mixture_of_other_formulas": [{"formula": "NH3·H2O", "space_group": "Pbca", "share_of_atoms": 0.35, "formation_energy_eV_per_atom": -0.675}, {"formula": "C", "share_of_atoms": 0.35}, {"formula": "H2O", "space_group": "R-3", "share_of_atoms": 0.15, "formation_energy_eV_per_atom": -1.067, "structure_is_from": "the Materials Project"}, {"formula": "NH4Cl", "space_group": "P-43m", "share_of_atoms": 0.15, "formation_energy_eV_per_atom": -0.706, "structure_is_from": "the Materials Project"}], "energy_above_that_mixture_meV_per_atom": 188}, "measured": ["Measured at 173 K: a = 7.638 Å, b = 8.084 Å, c = 12.596 Å, α = 99.04°, β = 93.04° and γ = 92.22° (Abboud et al., Acta Crystallographica C, 1997; COD 2006494). The relaxed volume is 5.6% smaller. In the measured cell, the relaxed fractional coordinates put every atom but H within 0.15 Å of its measured place, and every H within 0.30 Å. A measured place of H is often rough, above all where it was found with X-rays, which hardly see H and put it too near the atom that it is bonded to."], "notes_on_the_results": {"notes": ["DFT reaches this structure both by itself and after a learned potential has taken the relaxation's first steps. No distortion of lower symmetry was looked for, except any that an order of spins or orbitals brings, so the crystal may be unstable against one.", "Its volume ends 6% smaller than in the measured structure from which it began. The calculation leaves out thermal and zero-point expansion.", "The strongest bonds, judged by their lengths, form separate C₁₄H₁₄O₂N₃ and H₂O groups and single Cl atoms, and the shortest contact between those is H–O at 1.63 Å. Between atoms other than H it is O–N at 2.68 Å.", "No moments survive from a start with parallel spins.", "The band gap is direct, at the zone-boundary point k = (0, 0, 0.5). Here k is in the reciprocal axes of the conventional cell."]}, "run_times": {"relaxation_and_ground_state": ["The learned potential PET-MAD, first guess at the structure, which DFT may not use (80 atoms): 83 s on 4 vCPUs (AMD EPYC).", "r²SCAN+rVV10 single point, 2 runs (80 atoms, spin-polarised): 20 s (12 k-points) and 24 s (18 k-points) on 16 vCPUs (Intel Xeon).", "r²SCAN+rVV10 relaxation, 4 runs (80 atoms): from 14 s (18 k-points, 2 steps) to 30 s (12 k-points, 14 steps) on 16 vCPUs (AMD EPYC), summing to 99 s.", "r²SCAN+rVV10 single point with band energies, 2 runs (80 atoms, 18 k-points): 15 s (bands at 24 k-points) and 42 s (bands at 94 k-points) on 16 vCPUs (AMD EPYC).", "Together these used 59 vCPU-minutes."]}}